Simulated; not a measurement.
{"formula": "GaBr", "space_group": "C2/m", "property": "electric field gradients and quadrupole couplings", "method": {"name": "r²SCAN+rVV10", "program": "dft", "known_error": "In our tests on 74 crystals, 83 quadrupole couplings of various elements lay typically 10% from the measured ones, and within 25% four times in five, though small ones can be far off."}, "notes": ["The gradients are for atoms at rest. Vzz is the tensor's principal value of largest size. A coupling is the size of eQVzz/h, for the isotope's tabulated quadrupole moment Q (Stone, IAEA, INDC(NDS)-0833, 2021)."], "caution": "The crystal's structure or ground state is in some doubt; see the notes after the results.", "values": {"sites": {"Ga": {"Vzz_1e21_V_per_m2": -20.7, "asymmetry": 0.34, "isotope": "69Ga", "quadrupole_coupling_size_MHz": 85.5, "highest_NQR_line_MHz": 43.6}, "Br": {"Vzz_1e21_V_per_m2": -26.5, "asymmetry": 0.09, "Vzz_axis": "along b", "isotope": "79Br", "quadrupole_coupling_size_MHz": 198, "highest_NQR_line_MHz": 99.2}}}, "structure": {"cell": {"a": 8.763, "b": 4.589, "c": 6.761, "beta": 112.96}, "sites": [["Ga", "4i", 0.2016, 0, -0.0004], ["Br", "4i", 0.0893, 0, 0.296]], "relaxed_in": "r²SCAN+rVV10", "starting_structure": "a calculated one from the Open Quantum Materials Database"}, "ground_state": {"method": "r²SCAN+rVV10", "program": "dft", "energy_above_hull_meV_per_atom": 29, "magnetic_order": "none"}, "notes_on_the_results": {"notes": ["By Löwdin's projections, Br's p orbital along the axis of Vzz holds 1.92 electrons, and the two across it 1.67 each on average. These counts move charge from anions to cations, so they compare only between sites with like neighbours, and to about 0.03 electron. In our tests such counts followed large changes of a gradient, but not always those of about 10%.", "The remaining notes are on the crystal's structure and ground state.", "At its size, the gap in r²SCAN+rVV10 is typically 20 to 40% too narrow, by our tests, and can be under half the real one."]}, "run_times": {"this_property": ["r²SCAN+rVV10 single point with electric field gradients (4 atoms, 320 k-points): 12 s on 4 vCPUs (Intel Xeon).", "r²SCAN+rVV10 single point (4 atoms, 320 k-points): 14 s on 4 vCPUs (Intel Xeon).", "Together these used 1.7 vCPU-minutes."]}}